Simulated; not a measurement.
{"formula": "Ce4O4Se3", "space_group": "Amm2", "property": "orbital make-up of the electronic states", "method": {"name": "r²SCAN, with Löwdin's projections of the states", "program": "our DFT code", "known_error": "In our tests on 61 crystals, our DFT code and VASP agreed within 0.05 eV on a centre and 1 point on a share nine times in ten, but another choice of orbitals often changes a share by 10 to 60% of itself, and typically moves a centre by 0.1 eV, or by 0.3 for an early metal's d and 0.7 for a metal's p."}, "notes": ["Our DFT code projects the states on free atoms' orbitals, made orthogonal by Löwdin's method, and our own script averages over energy, so counts and shares are approximate.", "A shell's centre is the mean energy of the middle 80% of its filled states, over all its element's atoms, and its marks are the means around their 10% and 90% points. Its count includes its share of the bonds, so a formally empty shell has one too.", "What a shell has below the lowest energy that is counted, as in the 2s bands of N, O and F, is left out, so its count can be short.", "Energies are from the Fermi level, and states are counted down to −12 eV. A shell may have gaps between its marks, so its centre is a mean and needn't be a level. Weight in a distant band can pull a mark far out, and the centre too.", "Densities of states are of both spins, and are converged to about 5%, except beside narrow peaks and in dips. Those at the Fermi level are averaged over about 0.1 eV, so beside a steep edge they take in its tail.", "The rest of the states lies in shells that aren't named, such as most elements' outer s, or in no orbital, as between the atoms. Most metals' empty p shells aren't projected on, so their neighbours' counts and shares take in part of that weight.", "The d shell of Ce is wide enough to take in part of the neighbours' states, so its weight in the filled states and at the Fermi level can be too high.", "These states are calculated without spin–orbit coupling, which would split Ce 4f and Se 4p.", "The remaining notes are on the crystal's structure and ground state.", "A real form can lie above another if it is made at high pressure or temperature. DFT can also misrank two forms, as r²SCAN puts rutile above anatase, and hcp Co above bcc.", "r²SCAN leaves the 4f electron of trivalent Ce at the Fermi level, which can make an insulator a metal. A partly filled 4f shell has several states in r²SCAN, and a calculation can end in one that is up to 0.1 eV per atom above the lowest.", "Without a U, r²SCAN can turn an insulating oxide or halide with moments into a metal.", "r²SCAN can give a metal moments that are too large, or that the real one lacks, and can choose the wrong order."], "caution": "Some of these results are doubtful; see the notes after them.", "structure": {"cell": {"a": 8.523, "b": 4.04, "c": 12.983}, "sites": [["Ce", "2a", 0, 0, 0], ["Ce", "2b", 0.5, 0, 0.0171], ["Ce", "4c", 0.2382, 0, 0.6852], ["O", "2a", 0, 0, 0.5885], ["O", "2b", 0.5, 0, 0.6167], ["O", "4c", 0.2449, 0, 0.0881], ["Se", "2a", 0, 0, 0.3123], ["Se", "4c", 0.3506, 0, 0.3574]], "relaxed_in": "r²SCAN", "starting_structure": "a measured one from the Crystallography Open Database"}, "values": {"filled_shells": {"Ce 5d": {"electrons_per_atom": 1.3, "centre_eV": -4.82, "lower_mark_eV": -5.7, "upper_mark_eV": -3.0}, "Ce 4f": {"electrons_per_atom": 1.2, "centre_eV": -0.55, "lower_mark_eV": -4.1, "upper_mark_eV": 0.0}, "O 2p": {"electrons_per_atom": 4.7, "centre_eV": -4.75, "lower_mark_eV": -5.5, "upper_mark_eV": -3.7}, "Se 4p": {"electrons_per_atom": 4.4, "centre_eV": -3.68, "lower_mark_eV": -5.7, "upper_mark_eV": -2.3}}, "states_at_the_fermi_level_per_eV_per_atom": 0.37, "mean_states_per_eV_per_atom_in_ranges_from_the_fermi_level": {"−1.5 to 0 eV": 0.24, "−0.3 to 0 eV": 1.21, "0 to 0.3 eV": 0.14, "0 to 1.5 eV": 0.98}, "shares_at_the_fermi_level_percent": {"Ce 4f": 93, "Se 4p": 4, "Ce 5d": 2, "O 2p": 1, "the rest": 1}, "states_at_the_fermi_level_per_eV_per_atom_of_its_element": {"Ce 5d": 0.016, "Ce 4f": 0.94, "O 2p": 0.01, "Se 4p": 0.056}}, "ground_state": {"method": "r²SCAN", "program": "our DFT code", "energy_above_hull_meV_per_atom": 58, "magnetic_order": "ferromagnetic", "kind_of_order_is_decided_in_this_method": false}, "notes_on_the_results": {"notes": ["Averaged over about 0.1 eV, the curve that gives the ranges' means has 0.921 at its own Fermi level, so the figures at the Fermi level depend much on how the states are smeared and sampled.", "Within 1.5 eV of the Fermi level the density of states, per eV and atom and averaged over about 0.1 eV, is highest (2.63) at the upper end of that range. Unaveraged, it is under 0.002, as in a gap or a very light band, from about −1.66 to −0.26 eV.", "The remaining notes are on the crystal's structure and ground state.", "The crystal lies 58 meV per atom above another structure of this formula, one built by analogy in space group Pbam.", "The magnetic order is undecided, since an order that lay near or below parallel spins in rougher runs has no final run on this structure."]}, "run_times": {"this_property": ["Our DFT code, r²SCAN single point with density of states, with its SCF unconverged (22 atoms, 120 k-points, 720-point k-mesh for the density of states, spin-polarised): 15 min on 16 vCPUs (AMD EPYC).", "Our DFT code, r²SCAN single point with density of states, 2 runs (22 atoms, 720-point k-mesh for the density of states, spin-polarised): 21 min (120 k-points) and 52 min (441 k-points) on 32 vCPUs (AMD EPYC).", "Together these used 43 vCPU-hours."]}}